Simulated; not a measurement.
{"formula": "Ca3CuRhO6", "space_group": "C2/c", "property": "band gap and magnetic moments under pressure", "method": {"name": "r²SCAN, from cells of slightly less and more volume with the shape and atoms relaxed, at 0 K", "program": "dft", "known_error": "In our tests of r²SCAN on nine mostly stiff crystals without moments, the gap's dE/d ln V was on average 1.0 eV from the measured one and its dE/dP 7 meV per GPa, though a soft crystal's error per GPa can be many times that, and those tests say nothing of a magnet's slopes."}, "notes": ["The remaining notes are on the crystal's structure and ground state.", "r²SCAN binds monovalent Cu in oxides too weakly against divalent Cu and the metal, by about 0.1 eV for each Cu atom in our test against measurement. So it makes Cu₂O unstable against CuO and Cu, though the real one is stable.", "r²SCAN can choose the wrong magnetic order, or give one to a crystal that really has none."], "caution": "Some of these results are doubtful; see the notes after them.", "structure": {"cell": {"a": 8.927, "b": 9.236, "c": 6.451, "beta": 90.76}, "sites": [["Ca", "4e", 0, 0.1015, 0.25], ["Ca", "8f", 0.1891, 0.4242, 0.3769], ["Cu", "4e", 0, 0.688, 0.25], ["Rh", "4c", 0.25, 0.25, 0], ["O", "8f", 0.0538, 0.3461, 0.0433], ["O", "8f", 0.142, 0.0686, 0.9337], ["O", "8f", 0.2153, 0.3171, 0.7051]], "relaxed_in": "r²SCAN", "starting_structure": "a measured one from the Crystallography Open Database"}, "values": {"gap_slope_with_pressure_meV_per_GPa": -0.6, "gap_slope_with_log_volume_eV": 0.07, "least_direct_gap_slope_with_log_volume_eV": 0.37, "log_moment_slope_with_log_volume": 0.33, "hydrostatic_bulk_modulus_GPa": 117}, "ground_state": {"method": "r²SCAN", "program": "dft", "energy_above_hull_meV_per_atom": 20, "band_gap_eV": 0.2, "magnetic_order": "ferrimagnetic"}, "notes_on_the_results": {"notes": ["With 1% less and more volume (steps of 0.01 in ln V), and the shape and atoms relaxed, in the same magnetic order, the pressure changes by +1.19 and −1.14 GPa, which is a bulk modulus of 117 GPa. Each 1% of volume changes a by 0.33%, b by 0.38% and c by 0.29%, and the angles too.", "The r²SCAN gap changes by −1 meV when squeezed and by +1 meV when stretched, so dE/d ln V is 0.07 eV and dE/dP is −0.6 meV per GPa.", "The least direct gap changes by −5 meV when squeezed and by +3 meV when stretched, so its dE/d ln V is 0.37 eV and its dE/dP is −3.1 meV per GPa.", "The integral of the spin density's size, which is 0.17 μB per atom, changes by −0.33% when squeezed and by +0.33% when stretched, so d ln m/d ln V is 0.33.", "A slope of under 1 eV in the volume is within the method's error, so even its sign is unsure.", "The remaining notes are on the crystal's structure and ground state.", "Without a U, the gap in r²SCAN of a compound with moments on an open d shell can be several times too narrow.", "The ground state leaves out spin–orbit coupling, which is strong on Rh, and can change or remove the moments, and with them the order and any gap."]}, "run_times": {"this_property": ["r²SCAN relaxation in a fixed cell, 7 runs (22 atoms, 144 k-points, spin-polarised): from 25 s (1 step) to 55 s (2 steps) on 16 vCPUs, summing to 4.8 min.", "r²SCAN single point with band energies, 3 runs (22 atoms, 144 k-points, bands at 142 k-points, spin-polarised): 41 to 46 s each on 16 vCPUs (AMD EPYC), summing to 2.2 min.", "Together these used 1.9 vCPU-hours."]}}